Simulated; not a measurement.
{"formula": "Be4(P2S6)3", "space_group": "C2/m", "property": "spin–orbit splittings at the band edges", "method": {"name": "r²SCAN with spin–orbit coupling", "program": "dft", "known_error": "In our tests on 11 semiconductors with no atom heavier than tellurium, r²SCAN's split-off energies were typically 5% under the measured ones (in Carrier and Wei, arXiv:cond-mat/0403409), while its gaps are usually too narrow, and its spin splittings have had only one test against measurement (Sakano et al., arXiv:1205.3005)."}, "notes": ["The bands, and so the gap, were made self-consistent with spin–orbit coupling, with no atom moved.", "The crystal has an inversion, which with time reversal keeps every level twofold, so no band's spins are split.", "Coordinates of k are in the reciprocal axes of the conventional cell.", "The remaining notes are on the crystal's structure and ground state.", "The gap in r²SCAN+rVV10 is typically 20 to 30% too narrow, by our tests."], "values": {"r²SCAN_gap_without_the_coupling_eV": 2.02, "r²SCAN_gap_with_the_coupling_eV": 2.02, "valence_top_at": "zone-boundary point k = (1, 0, 0)", "conduction_bottom_at": "zone-boundary point k = (0, 0, 0.5)", "valence_spin_splitting_meV": 0, "valence_spin_splitting_coefficient_α_eV_Å": 0, "conduction_spin_splitting_meV": 0, "conduction_spin_splitting_coefficient_α_eV_Å": 0}, "structure": {"cell": {"a": 17.899, "b": 10.143, "c": 6.408, "beta": 97.63}, "sites": [["Be", "8j", 0.1228, 0.1699, 0.1794], ["P", "4i", 0.0253, 0, 0.8545], ["P", "4i", 0.2704, 0, 0.1202], ["P", "4i", 0.3702, 0, 0.8018], ["S", "4i", 0.0779, 0, 0.3385], ["S", "4i", 0.2511, 0, 0.7847], ["S", "4i", 0.3887, 0, 0.1373], ["S", "8j", 0.0835, 0.1686, 0.8503], ["S", "8j", 0.0865, 0.3423, 0.3274], ["S", "8j", 0.2398, 0.1672, 0.2519]], "relaxed_in": "r²SCAN+rVV10", "starting_structure": "a guess, made by putting other elements into another crystal's structure, and relaxing or resizing it with learned potentials"}, "ground_state": {"method": "r²SCAN+rVV10", "program": "dft", "energy_above_hull_meV_per_atom": 7, "magnetic_order": "none"}, "notes_on_the_results": {"notes": ["Without the coupling, neither edge is a threefold level that lies clear of the other bands, so no split-off energy is given."]}, "run_times": {"this_property": ["r²SCAN single point (28 atoms, 24 k-points): 17 s on 4 vCPUs (Intel Xeon).", "r²SCAN single point (28 atoms, 75 k-points): 29 s on 16 vCPUs (Intel Xeon).", "r²SCAN single point with band energies, 2 runs (28 atoms, 24 k-points): 9 s (bands at 10 k-points) and 16 s (bands at 36 k-points) on 16 vCPUs (Intel Xeon).", "r²SCAN+SOC single point with band energies (28 atoms, 24 k-points, with a search for the band edges over many further k-points): 39 s on 16 vCPUs (Intel Xeon).", "Together these used 26 vCPU-minutes."]}}